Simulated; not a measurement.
{"formula": "CsCe2Se6", "space_group": "Immm", "property": "band gap", "method": {"name": "HSE06, without phonons or spin–orbit coupling", "program": "dft", "known_error": "In our tests HSE06 left no gap in two magnets that are measured to have one of about 1 eV or more."}, "notes": ["The calculation keeps the crystal's symmetry, so it could miss a gap that needs orbitals or charges to order, or atoms to pair.", "The remaining notes are on the crystal's structure and ground state.", "r²SCAN leaves the 4f electron of trivalent Ce at the Fermi level, which can make an insulator a metal. A partly filled 4f shell has several states in r²SCAN, and a calculation can end in one that is up to 0.1 eV per atom above the lowest.", "r²SCAN+rVV10 can give a metal moments that are too large, or that the real one lacks, and can choose the wrong order."], "caution": "Some of these results are doubtful; see the notes after them.", "structure": {"cell": {"a": 4.229, "b": 5.733, "c": 22.79}, "sites": [["Cs", "2a", 0, 0, 0], ["Ce", "4j", 0.5, 0, 0.3124], ["Se", "4i", 0, 0, 0.2233], ["Se", "8l", 0, 0.2058, 0.3909]], "relaxed_in": "r²SCAN+rVV10", "starting_structure": "a calculated one, made by putting other elements into a structure from the Materials Project or the Crystallography Open Database and relaxing it with the learned potential PET-OMat"}, "values": {"band_gap_eV": 0.0, "sizes_of_the_largest_moments_within_atomic_spheres_μB": {"Ce": 0.73, "Se": 0.11}}, "ground_state": {"method": "r²SCAN+rVV10", "program": "dft", "energy_above_hull_meV_per_atom": 0, "band_gap_eV": 0.0, "magnetic_order": "antiferromagnetic"}, "notes_on_the_results": {"notes": ["HSE06's state is the lower of two that were found with the d or f orbitals filled differently, by 7 meV per atom.", "The remaining notes are on the crystal's structure and ground state.", "An estimate puts this formula's other structure higher. It rests on a stored DFT result in the DFT code's r²SCAN, shifted by a fit to the scale of the DFT code's r²SCAN+rVV10. Only the shift depends on a structure that a learned potential relaxed."]}, "run_times": {"this_property": ["HSE06 single point with band energies, 2 runs (18 atoms, 30 k-points, bands at 9 k-points, spin-polarised): 32 to 50 min each on 32 vCPUs (Intel Xeon).", "PBEsol+U single point, 2 runs (18 atoms, 8 k-points, spin-polarised): 1.7 to 1.8 min each on 4 vCPUs (Intel Xeon).", "PBEsol+U search for the lowest filling of the orbitals (18 atoms, 8 k-points, spin-polarised, light settings): 3.7 min on 4 vCPUs (Intel Xeon).", "Together these used 44 vCPU-hours."]}}